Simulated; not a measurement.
{"reaction": "InCl2(OH) → InCl(OH) + Cl", "what": "Loss of Cl from dichloro(hydroxo)indium as a radical, in the gas", "ligands": {"OH": "hydroxo"}, "about": "Each species is calculated as one uncharged molecule in vacuum, in its lowest form found, whatever its form in a real solid, liquid or vapour. Molecules are chosen to fill series, and some have never been made.", "series": ["Loss of Cl from MCl2(OH) as a radical, in the gas", "Loss of X from In(OH)X2 as a radical, in the gas", "Loss of Cl from InCl2Z as a radical, in the gas", "Loss of Cl from InClₙ(OH)₃₋ₙ as a radical, in the gas"], "method": {"program": "The DFT code, in Gaussian basis sets, with all electrons and scalar relativity (X2C).", "structures": "Shapes, conformers and spins were searched with the learned potential OrbMol-v2. The lowest few of each spin were then relaxed in PBE0-D3(BJ), which also gave the harmonic vibrations. That used x2c-TZVPPall on C and H, and the energies' basis on other atoms.", "energies": "Single points on those structures, each with a search for lower electronic states, in x2c-TZVPPall (quadruple zeta from K on) with added diffuse functions, and with no counterpoise correction. Open shells are unrestricted, and so is a singlet where that lowers it. Each species has the spin that is lowest in ωB97M-V, which is the main method. ωB97M(2) is a double hybrid.", "CCSD(T)": "On restricted Hartree–Fock orbitals, in x2c-TZVPPall, plus MP2's change on going to x2c-QZVPPall with added diffuse functions. Hf to Hg instead have cc-pwCVTZ-PP and cc-pwCVQZ-PP, with core potentials. The valence is correlated, with any shells just under it, and the rest is frozen. It isn't extrapolated to a complete basis.", "thermal_terms": "An ideal gas at 1 bar, of rigid rotors with PBE0-D3(BJ)'s unscaled harmonic vibrations. The entropy of modes under about 100 cm⁻¹ is damped by Grimme's formula. Only one conformer counts, so entropies and free energies of floppy molecules are rough. All the methods share these terms, and the spin–orbit shift.", "charges_and_bond_orders": "Intrinsic charges and spin populations come from the DFT code's own form of intrinsic atomic orbitals, and bond orders are Wiberg–Mayer indices in similar orbitals.", "spin_orbit_coupling": "Its shift is that of self-consistent two-component PBE0, in a triple-zeta basis with spin–orbit core potentials on heavy atoms. A light degenerate radical has its first-order lowering instead, and a free F, Cl or Br atom has its hydride's shift plus that lowering (an atom's from the DFT code's built-in PBE atom)."}, "check_against_measurements": "This reaction counts as unchecked, as the check had too few cases like it. On 36 measured main-group bond enthalpies (nearly all to H, halogens or alkyls, and none of them to Ga or In), ωB97M-V is off by a mean of 10 kJ/mol (3.1%), and passes the marks that were set beforehand.", "check_of_the_search": "Of 139 random reactions that were searched again, with 2.5 times the effort and other random starts, 0 of 263 species and 2 of 32 saddles came out over 4 kJ/mol lower. The largest fall in a barrier was 41 kJ/mol (13%). The reaction enthalpies moved by a mean of 0.1 kJ/mol (0.04%). That leaves out 1 whose repeat hadn't ended.", "products_less_reactants": {"enthalpy_at_298_K_kJ_per_mol": {"ωB97M-V": 366.0, "PBE0-D3(BJ)": 356.4, "r²SCAN-D4": 355.6, "ωB97M(2)": 363.8, "CCSD(T)": 358.5}, "agreement": "The 5 values agree on its sign. They span 10 kJ/mol, or 3% of ωB97M-V's.", "its_parts_kJ_per_mol": {"ωB97M-V electronic energy": 372.5, "spin–orbit shift": -3.6, "PBE0-D3(BJ) zero-point energy": -5.0, "heating to 298 K": 2.0}, "PBE0-D3(BJ)_entropy_at_298_K_J_per_mol_K": 131, "ωB97M-V_Gibbs_energy_at_1_bar_kJ_per_mol": {"298 K": 327, "500 K": 299, "700 K": 272}, "D3(BJ)_dispersion's_part_of_PBE0's_value_kJ_per_mol": 4.1}, "the_broken_bond_in_PBE0-D3(BJ)": {"ligand": "Cl", "distances_Å": {"In–Cl": 2.308}, "bond_order": 0.9, "relaxed_force_constant_N_per_m": 219, "ligand's_intrinsic_charge_e": -0.37, "ligand's_Bader_charge_e": -0.57, "electronic_energy_to_part_the_unrelaxed_fragments_kJ_per_mol": 366, "their_relaxation_afterwards_kJ_per_mol": {"the rest": -4, "the ligand": 0}}, "ceilings_on_the_rate": {"method": "A rough ceiling, as no path was searched: the equilibrium constant, times the rate at which the two products would rejoin if every collision of hard spheres 5 Å across did so, and at most kT/h. A barrier to rejoining, a change of spin or the need to line up makes the real rate lower, perhaps by powers of ten. It's the forward rate alone, in the high-pressure limit, so a small molecule at a reactor's pressure can be far slower, and a surface far faster. The rates aren't checked against measurements, and an error of 10 kJ/mol changes one 8-fold at 300 °C. The methods share their entropies, whose error can be tenfold too, and isn't in the spread.", "200 °C": {"log10_of_the_rate_per_s": {"ωB97M-V": -23.6, "PBE0-D3(BJ)": -22.5, "r²SCAN-D4": -22.5, "ωB97M(2)": -23.4, "CCSD(T)": -22.8}, "spread_across_methods_in_powers_of_ten": 1.1, "in_ωB97M-V": {"set_by": "the products' parting", "ΔH_kJ_per_mol": 366, "log10_of_the_prefactor_of_exp(−ΔH/RT)_per_s": 16.8}}, "300 °C": {"log10_of_the_rate_per_s": {"ωB97M-V": -16.6, "PBE0-D3(BJ)": -15.7, "r²SCAN-D4": -15.6, "ωB97M(2)": -16.4, "CCSD(T)": -15.9}, "spread_across_methods_in_powers_of_ten": 0.9, "in_ωB97M-V": {"set_by": "the products' parting", "ΔH_kJ_per_mol": 366, "log10_of_the_prefactor_of_exp(−ΔH/RT)_per_s": 16.8}}, "400 °C": {"log10_of_the_rate_per_s": {"ωB97M-V": -11.6, "PBE0-D3(BJ)": -10.9, "r²SCAN-D4": -10.8, "ωB97M(2)": -11.4, "CCSD(T)": -11.0}, "spread_across_methods_in_powers_of_ten": 0.8, "in_ωB97M-V": {"set_by": "the products' parting", "ΔH_kJ_per_mol": 366, "log10_of_the_prefactor_of_exp(−ΔH/RT)_per_s": 16.8}}}, "species": [{"species": "InCl2(OH)", "name": "dichloro(hydroxo)indium", "formula": "HCl2InO", "spin": "singlet", "starts_relaxed": {"by the learned potential": 24, "by DFT, until clearly higher": 3}, "in_PBE0-D3(BJ)": {"bonds_to_the_centre": [{"ligand": "Cl", "count": 1, "distances_Å": {"In–Cl": 2.292}, "bond_order": 0.94, "relaxed_force_constant_N_per_m": 233, "ligand's_intrinsic_charge_e": -0.35}, {"ligand": "Cl", "count": 1, "distances_Å": {"In–Cl": 2.308}, "bond_order": 0.9, "relaxed_force_constant_N_per_m": 219, "ligand's_intrinsic_charge_e": -0.37}, {"ligand": "OH", "count": 1, "distances_Å": {"In–O": 1.962}, "bond_order": 0.82, "relaxed_force_constant_N_per_m": 325, "ligand's_intrinsic_charge_e": -0.45}], "angles_degrees": {"Cl–In–Cl": [120], "Cl–In–O": [120]}, "centre's_charge_e": {"intrinsic": 1.17, "Bader": 1.7}, "dipole_moment_D": 1.34, "highest_filled_level_eV": -9.27, "orbital_gap_eV": 6.64, "zero_point_energy_kJ_per_mol": 40.3, "entropy_at_298_K_J_per_mol_K": 349, "strongest_harmonic_infrared_bands_[cm⁻¹,km/mol]": [[313, 82], [392, 70], [625, 81], [850, 73], [3891, 79]], "atoms_Å": "In 0.000 0.000 0.000; Cl -1.011 -1.942 0.677; Cl -1.238 1.928 -0.274; O 1.931 0.014 -0.348; H 2.243 0.878 -0.626"}}, {"species": "InCl(OH)", "name": "chloro(hydroxo)indium", "formula": "HClInO", "spin": "doublet", "⟨S²⟩_in_ωB97M-V": 0.756, "starts_relaxed": {"by the learned potential": 24, "by DFT, until clearly higher": 4}, "in_PBE0-D3(BJ)": {"bonds_to_the_centre": [{"ligand": "Cl", "count": 1, "distances_Å": {"In–Cl": 2.354}, "bond_order": 0.95, "relaxed_force_constant_N_per_m": 178, "ligand's_intrinsic_charge_e": -0.38}, {"ligand": "OH", "count": 1, "distances_Å": {"In–O": 2.003}, "bond_order": 0.87, "relaxed_force_constant_N_per_m": 252, "ligand's_intrinsic_charge_e": -0.44}], "angles_degrees": {"Cl–In–O": [116]}, "centre's_charge_e": {"intrinsic": 0.81, "Bader": 1.16}, "centre's_intrinsic_spin_population": 0.65, "dipole_moment_D": 3.63, "highest_filled_level_eV": -6.81, "orbital_gap_eV": 2.77, "zero_point_energy_kJ_per_mol": 35.3, "entropy_at_298_K_J_per_mol_K": 315, "strongest_harmonic_infrared_bands_[cm⁻¹,km/mol]": [[259, 74], [334, 50], [549, 68], [770, 71], [3889, 83]], "atoms_Å": "In 0.000 0.000 0.000; Cl -1.373 -1.298 -1.405; O -0.308 -0.229 1.966; H 0.268 0.313 2.510"}}, {"species": "Cl", "name": "chlorine atom", "formula": "Cl", "smiles": "[Cl]", "spin": "doublet", "⟨S²⟩_in_ωB97M-V": 0.752}], "run_times": ["search over shapes, conformers and spins, with the learned potential OrbMol-v2, 2 runs (4 to 5 atoms): 16 to 23 s each on 4 vCPUs (AMD EPYC).", "PBE0-D3(BJ) relaxations and vibrations, in the DFT code, 3 runs (1 to 5 atoms): 5 to 177 s each on 4 vCPUs (AMD EPYC, Intel Xeon).", "single points in four functionals, with PBE0's charges and bond orders, in the DFT code, 3 runs (1 to 5 atoms): 7 to 76 s each on 4 vCPUs (AMD EPYC, Intel Xeon).", "PBE0 single points without and with spin–orbit coupling, in the DFT code, 3 runs (2 to 5 atoms): 3 to 19 s each on 4 vCPUs (AMD EPYC).", "CCSD(T) in a triple-zeta basis, and MP2 in a quadruple-zeta one, in the DFT code, 2 runs (4 to 5 atoms): 22 to 27 s each on 8 vCPUs (AMD EPYC).", "CCSD(T) in a triple-zeta basis, and MP2 in a quadruple-zeta one, in the DFT code (1 atoms): 4 s on 4 vCPUs (AMD EPYC).", "PBE0-D3(BJ) single points of the two unrelaxed fragments, in the DFT code (4 atoms): 6 s on 4 vCPUs (AMD EPYC)."]}